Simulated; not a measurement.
{"formula": "ScTiGa", "space_group": "P4/nmm", "property": "magnetic ground state among collinear orders", "method": {"name": "r²SCAN", "program": "dft", "known_error": "On metals with no moment on V to Ni or in an f shell in our tests, it told rightly whether a magnet has a net moment or is an antiferromagnet in 4 of 7, gave moments to 7 of 18 that have no magnetic order, and made weak magnets' moments several times too large. Its competing phases and elements may have used any of our builds. Put on one zero, their energies agreed within 0.13 meV per atom in nine of ten, but about one magnetic run in fifty ended in another state."}, "notes": ["The moments are spins alone, and a site's is that within a sphere whose radius is about 0.4 of its atom's shortest bond.", "The polarisation is averaged over about 0.1 eV.", "r²SCAN can give a metal moments that are too large, or that the real one lacks, and can choose the wrong order."], "caution": "Some of these results are doubtful; see the notes after them.", "structure": {"origin_choice": 2, "cell": {"a": 3.916, "c": 7.47}, "sites": [["Sc", "2c", 0.25, 0.25, 0.3463], ["Ti", "2a", 0.75, 0.25, 0], ["Ga", "2c", 0.25, 0.25, 0.7394]], "relaxed_in": "r²SCAN", "starting_structure": "a calculated one from the Alexandria database"}, "values": {"magnetic_order": "ferromagnetic", "kind_of_order_is_decided_in_this_method": true, "net_moment_μB_per_formula_unit": 0.84, "magnetisation_T": 0.17, "site_moments_μB": {"Ti": 0.7}, "spin_polarisation_at_fermi_level_percent": 0, "list_of_orders": [{"order": "parallel spins", "energy_meV_per_magnetic_atom": 0}, {"order": "spins opposed in none of the Ti–Ti pairs at 2.77 Å and all at 7.47 Å", "energy_meV_per_magnetic_atom": 3.9}, {"order": "spins opposed in 1/4 of the Ti–Ti pairs at 2.77 Å and none at 7.47 Å", "energy_meV_per_magnetic_atom": 11.2}, {"order": "spins opposed in 1/4 of the Ti–Ti pairs at 2.77 Å and all at 7.47 Å", "energy_meV_per_magnetic_atom": 12.3}]}, "ground_state": {"method": "r²SCAN", "program": "dft", "energy_above_hull_meV_per_atom": 10}, "notes_on_the_results": {"notes": ["By their coarse meshes of k-points, the list's energies can be several meV off.", "This is the lowest state found from 12 collinear starts. The list's distances and energies, per Ti, are from rougher runs with fewer k-points, on the structure relaxed from parallel spins. With the full k-points, and relaxed only where that promised a gain, the best other state lies 4.7 meV per Ti higher. The list leaves out further states, from +39 up."]}}